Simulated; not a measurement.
{"formula": "MoF5", "space_group": "C2/m", "property": "a structure, formation energy and energy above competing phases from up to four learned potentials", "method": {"name": "a look by learned potentials, starting from the crystal as relaxed in r²SCAN+U+rVV10 (U = 2.7 eV on Mo)", "program": "UPET 0.3.1; MACE 0.3.16; ASE 3.30", "run_in": "the learned potential PET-OMATPES", "as_run": ["Learned potentials relaxed the crystal again, with its symmetry kept, so the structure and all values here come from their relaxations and not from DFT's. They give no moments and no gap. This is PET-OMATPES's structure."], "in_general": "Up to four learned potentials, and not DFT, relax the crystal, its elements and its likeliest competing phases: PET-MAD 1.6 and PET-OMATPES, which learned r²SCAN, and PET-OMat and MACE-MPA-0, which learned PBE. The first that suits it gives the values. None has dispersion or tells magnetic orders apart. For nine in ten dense, nonmagnetic crystals, volume was within 1% of r²SCAN's, and energy above competing phases within 25 meV per atom. ASE relaxes each structure, and our own scripts compare their energies. A gas is taken as a solid, with a fixed correction to r²SCAN's gas in the potentials that learned that functional.", "caveats": ["This crystal's bonds form no network in three dimensions. If its parts are held together only weakly, the volume can be far off, since the energy then changes little with the gaps between them and no potential has dispersion."]}, "notes": ["potential | learned from | space group | volume (Å³ per atom) | formation energy (eV per atom) | height above the lowest mixture (meV per atom) | height above the formula's lowest other listed structure (meV per atom)", "Fixed settings of the potentials' relaxations of a crystal and its competing phases, unless a run says otherwise: BFGS moves the atoms and the cell together, in steps of up to 0.15 Å, until the forces are under 0.003 eV/Å or ten energies in a row lie within 0.04 meV per atom. It stops after 300 steps, or fewer in a cell of over 20 atoms, and has then settled only if its energy moved by under 2 meV per atom in the last fifth of those steps."], "caution": "Some of these results are doubtful; see the notes after them.", "structure": {"cell": {"a": 9.359, "b": 14.082, "c": 4.917, "beta": 98.99}, "sites": [["Mo", "4g", 0, 0.207, 0], ["Mo", "4i", 0.2605, 0, 0.7447], ["F", "4i", 0.1286, 0, 0.4309], ["F", "4i", 0.3427, 0, 0.1045], ["F", "8j", 0.1118, 0.1879, 0.332], ["F", "8j", 0.118, 0.2967, 0.8776], ["F", "8j", 0.1275, 0.1025, 0.8697], ["F", "8j", 0.1249, 0.4058, 0.3631]], "relaxed_in": "r²SCAN+U+rVV10 (U = 2.7 eV on Mo)", "starting_structure": "a calculated one from the Materials Project"}, "values": {"volume_in_a_learned_potential_at_its_own_relaxed_structure_in_Å³_per_atom": 13.62, "formation_energy_in_a_learned_potential_at_its_own_relaxed_structures_in_eV_per_atom": -2.662, "energy_above_competing_phases_in_a_learned_potential_at_its_own_relaxed_structures_in_meV_per_atom": -17}, "notes_on_the_results": {"notes": ["Learned potentials relaxed the crystal again, with its symmetry kept, so the structure and all values here come from their relaxations and not from DFT's. They give no moments and no gap. This is PET-OMATPES's structure.", "Relaxed MoF₅: space group C2/m, 24 atoms in the primitive cell, 13.62 Å³ per atom, 3.88 g/cm³", "{\"group\": \"C2/m\", \"cell\": {\"a\": 9.401, \"b\": 14.027, \"c\": 4.997, \"beta\": 97.31}, \"sites\": [[\"Mo\", \"4g\", 0, 0.2069, 0], [\"Mo\", \"4i\", 0.2592, 0, 0.74], [\"F\", \"4i\", 0.1313, 0, 0.4335], [\"F\", \"4i\", 0.3414, 0, 0.0894], [\"F\", \"8j\", 0.1078, 0.1893, 0.3248], [\"F\", \"8j\", 0.1191, 0.2976, 0.8813], [\"F\", \"8j\", 0.1268, 0.1022, 0.8687], [\"F\", \"8j\", 0.1267, 0.4055, 0.3715]]}", "Neighbours: Mo1 and Mo2 have 6 F at 1.82 to 2.05 Å [MoF₆ octahedron, uneven bonds, angles 84 to 96°]. F1, F2, F3, F4 and F6 have 1 Mo at 1.82 to 1.84 Å. F5 has 2 Mo at 2.05 Å (178° apart).", "The strongest bonds, judged by their lengths, form separate Mo₄F₂₀ groups, and the shortest contact between those is F–F at 2.64 Å.", "PET-OMATPES | r²SCAN | C2/m | 13.62 | −2.662 | −17 | −8", "PET-OMat | PBE | C2/m | 17.71 | not given | not given | 2", "MACE-MPA-0 | PBE | C2/m | 16.92 | not given | not given | 1", "Each potential's energies are on its own scale. It relaxed the elements too, and the listed phases that were likeliest to compete: 7 compounds of other formulas and one other structure of this formula. In PET-OMATPES the energy above these competing phases is −17 meV per atom, which is the height above the mixture.", "PET-MAD is left out, since it learned from calculations without spin. PET-OMat and MACE-MPA-0 learned the oxides and fluorides of Mo with a Hubbard U and the metal without, so those energies can't be compared. Given the above, the following numbers count as no result, and can be far off. PET-MAD gave a volume of 13.82 Å³ per atom, a formation energy of −2.624 eV per atom, a height of −10 meV per atom above the lowest mixture and a height of −3 meV per atom above the formula's lowest other listed structure. PET-OMat gave a formation energy of −1.754 eV per atom and a height of 15 meV per atom above the lowest mixture. MACE-MPA-0 gave a formation energy of −1.714 eV per atom and a height of 2 meV per atom above the lowest mixture.", "In PET-OMATPES, the lowest mixture is 58% MoF₆ (from the Materials Project, space group Pnma) and 42% MoF₄ (structure by analogy, space group C2/c), by atoms. In PET-OMat and MACE-MPA-0, it is 78% MoF₆ (from the Materials Project, space group Pnma) and 22% MoF₃ (from the Materials Project, space group R-3c), by atoms. In PET-MAD, it is 97% MoF₆ (from the Materials Project, space group Pnma) and 3% elemental Mo (space group Im-3m), by atoms. In each potential, the formula's lowest other listed structure is MoF₅ (structure by analogy, space group Pbcm).", "PET-OMATPES learned plain r²SCAN, with no Hubbard U and no fitted references, so its energies aren't on the scale of a ground state in r²SCAN+U+rVV10. In PET-OMat and MACE-MPA-0, which learned PBE, the volume is at least 24% larger than in PET-OMATPES, which learned r²SCAN, where about 2% is usual. This crystal's bonds form no network in three dimensions. If its parts are held together only weakly, the volume can be far off, since the energy then changes little with the gaps between them and no potential has dispersion.", "Relaxing the crystal took 28 steps in PET-OMATPES (from PET-MAD's result), 73 steps in PET-OMat and 62 steps in MACE-MPA-0."]}, "run_times": {"this_calculation": ["The learned potentials MACE-MPA-0, PET-MAD, PET-OMat and PET-OMATPES, relaxation in each, 13 runs: from 24 s (1 atom) to 1.8 min (40 atoms) on 4 vCPUs (AMD EPYC), summing to 13 min."]}}